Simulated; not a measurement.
{"formula": "Mg3Au4Ga4", "space_group": "Immm", "property": "electric field gradients and quadrupole couplings", "method": {"name": "r²SCAN", "program": "dft", "known_error": "These runs use's own PAW data, which differ from the ground state's."}, "notes": ["The gradients are for atoms at rest. Vzz is the tensor's principal value of largest size. A coupling is the size of eQVzz/h, for the isotope's tabulated quadrupole moment Q (Stone, IAEA, INDC(NDS)-0833, 2021). A site's number counts its element's sites in the structure's order.", "Spin–orbit coupling is left out, which can move the gradients at and beside Au. In our tests it moved some heavy elements' by next to nothing, and Bi's in Bi₂Se₃ by over half."], "caution": "Some of these results are doubtful; see the notes after them.", "values": {"sites": {"Mg1": {"Vzz_1e21_V_per_m2": 2.17, "asymmetry": 0.16, "isotope": "25Mg", "quadrupole_coupling_size_MHz": 10.4, "highest_NQR_line_MHz": 3.12}, "Mg2": {"Vzz_1e21_V_per_m2": 0.84, "asymmetry": 0.66, "isotope": "25Mg", "quadrupole_coupling_size_MHz": 4.04, "highest_NQR_line_MHz": 1.13}, "Au1": {"Vzz_1e21_V_per_m2": -22.0, "asymmetry": 0.54, "Vzz_axis": "along c", "isotope": "197Au", "quadrupole_coupling_size_MHz": 290, "highest_NQR_line_MHz": 152}, "Au2": {"Vzz_1e21_V_per_m2": -26.1, "asymmetry": 0.05, "Vzz_axis": "along b", "isotope": "197Au", "quadrupole_coupling_size_MHz": 345, "highest_NQR_line_MHz": 173}, "Ga": {"Vzz_1e21_V_per_m2": -5.87, "asymmetry": 0.73, "isotope": "69Ga", "quadrupole_coupling_size_MHz": 24.3, "highest_NQR_line_MHz": 13.2}}}, "structure": {"cell": {"a": 3.413, "b": 8.176, "c": 14.432}, "sites": [["Mg", "2a", 0, 0, 0], ["Mg", "4j", 0.5, 0, 0.3953], ["Au", "4h", 0, 0.2193, 0.5], ["Au", "4i", 0, 0, 0.2368], ["Ga", "8l", 0, 0.2888, 0.3283]], "relaxed_in": "r²SCAN", "starting_structure": "a calculated one from the Alexandria database"}, "ground_state": {"method": "r²SCAN", "program": "dft", "energy_above_hull_meV_per_atom": 46, "magnetic_order": "none"}, "notes_on_the_results": {"notes": ["By Löwdin's projections in the DFT code, Au1's d orbitals hold 9.72 electrons, and dxy + dx²−y² − (dxz + dyz)/2 − dz² is +0.10, with z along the axis of Vzz; Au2's d orbitals hold 9.58 electrons, and dxy + dx²−y² − (dxz + dyz)/2 − dz² is +0.09, with z along the axis of Vzz. These counts move charge from anions to cations, so they compare only between sites with like neighbours, and to about 0.03 electron. A positive imbalance makes Vzz more positive, but uneven p orbitals, which aren't counted, often outweigh it.", "The gradient at Au1 and Au2 is less sure than the known error says. Those of linear gold(I) were 11 to 38% too small, and those of square-planar gold(III) up to 1.9 mm/s off, most of all where the measured one is near zero.", "At Mg1, Mg2 and Ga, a coarser mesh of k-points may change the gradient by up to a quarter, or by 0.04 × 10²¹ V/m² where it is small."]}, "run_times": {"this_property": ["r²SCAN single point with electric field gradients (11 atoms, 1,080 k-points): 60 s on 4 vCPUs (Intel Xeon).", "r²SCAN single point with electric field gradients on a coarser k-mesh as a check (11 atoms, 480 k-points): 52 s on 4 vCPUs (Intel Xeon).", "r²SCAN single point (11 atoms, 480 k-points): 52 s on 4 vCPUs (Intel Xeon).", "Together these used 11 vCPU-minutes."]}}